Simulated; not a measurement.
{"formula": "Ho2Fe2Si2C", "space_group": "C2/m", "property": "plasma frequency and Fermi velocity", "method": {"name": "r²SCAN", "program": "Our DFT code and BoltzTraP2 26.3.1", "known_error": "In our tests on 28 metals, its plasma frequencies missed the measured ones by 13% in the median and were mostly too high, most of all in the magnets Fe and FeSn, at 1.7 and 2.6 times the measured."}, "notes": ["BoltzTraP2 interpolated the bands from 11435 irreducible k-points. The sums over the Fermi surface are at 300 K, without spin–orbit coupling, averaged over magnetic domains. The plasma frequency is Drude's, unscreened. All electrons are taken to have one mean free path λ, which isn't calculated. Correlations that make electrons heavier are left out.", "These are the figures of the magnetic order that is given, and can change much with that order.", "The remaining notes are on the crystal's structure and ground state.", "Ho is calculated as trivalent, with its 4f electrons held in the core, so their moment and levels are left out. Its PAW file is pslibrary's, regenerated with an added f projector that was set by agreement with VASP.", "r²SCAN can give a metal moments that are too large, or that the real one lacks, and can choose the wrong order."], "caution": "The crystal's structure or ground state is in some doubt; see the notes after the results.", "values": {"plasma_frequency_eV": 1.56, "rms_fermi_velocity_1e5_m_per_s": 2.12, "resistivity_times_mean_free_path_1e-16_ohm_m2": 47.5, "lowest_plasma_frequency_eV": 1.26, "highest_plasma_frequency_eV": 1.75, "resistivity_times_mean_free_path_along_best_axis_1e-16_ohm_m2": 37.4, "resistivity_times_mean_free_path_along_worst_axis_1e-16_ohm_m2": 68.3}, "structure": {"cell": {"a": 10.629, "b": 3.913, "c": 6.749, "beta": 130.01}, "sites": [["Ho", "4i", 0.4415, 0, 0.7079], ["Fe", "4i", 0.2015, 0, 0.0987], ["Si", "4i", 0.158, 0, 0.7114], ["C", "2a", 0, 0, 0]], "relaxed_in": "r²SCAN", "starting_structure": "a calculated one from the Open Quantum Materials Database"}, "ground_state": {"method": "r²SCAN", "program": "our DFT code", "energy_above_hull_meV_per_atom": 0, "magnetic_order_without_4f_moments": "antiferromagnetic"}, "notes_on_the_results": {"notes": ["The plasma frequency is 1.75 eV at 7° from the normal to the bc plane, 1.62 along b and 1.26 at 7° from c, with a root mean square of 1.56. On their own k-mesh, these sums have 0.32 states per eV and atom at the Fermi level.", "The resistivity times λ is 37.4 × 10⁻¹⁶ Ω m² at 4° from the normal to the bc plane, 45.9 along b and 68.3 at 4° from c, with a harmonic mean of 47.5.", "The remaining notes are on the crystal's structure and ground state.", "In its magnetic order, a distortion shifts atoms by up to 0.01 Å, which is averaged out in the structure that is given."]}, "run_times": {"this_property": ["Our DFT code, r²SCAN single point with band energies, 31 runs (14 atoms, 576 k-points, spin-polarised): from 52 s (bands at 181 k-points) to 90 s (bands at 673 k-points) on 16 vCPUs (AMD EPYC), summing to 39 min.", "BoltzTraP2, band interpolation and Boltzmann transport, 3 runs (14 atoms, 12 bands): from 4 s (181 irreducible k-points) to 7 s (1,362 irreducible k-points) on 4 vCPUs (AMD EPYC), summing to 16 s.", "BoltzTraP2, band interpolation and Boltzmann transport, 2 runs (14 atoms, 12 bands): 43 s (3,968 irreducible k-points) and 5.9 min (11,435 irreducible k-points) on 32 vCPUs (AMD EPYC).", "Together these used 14 vCPU-hours."]}}